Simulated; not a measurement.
{"formula": "Rb6InBi3", "space_group": "P2_1/m", "property": "relaxed structure and formation energy", "method": {"name": "r²SCAN+rVV10", "program": "dft"}, "notes": ["A learned potential took the relaxation's first steps, and DFT finished it. No distortion of lower symmetry was looked for, except any that an order of spins or orbitals brings, so the crystal may be unstable against one.", "The values with spin–orbit coupling rest on a further run, with no atom moved. All the others leave it out.", "The hull is built from a list of measured and predicted phases of these elements, in the same method. Most of those were relaxed by a learned potential and then loosely by DFT, which in a few left the potential's cell as it was.", "Without spin–orbit coupling, which lowers free atoms of Tl, Pb, Bi and Po, the cohesive energy is too high.", "A label such as Rb1 counts that element's sites, in the structure's order.", "The formation energy is relative to bcc Rb, fcc In and rhombohedral Bi.", "Our list of phases has no other structure of this formula, so none was compared.", "Its two gaps alone don't show whether spin–orbit coupling has inverted the bands.", "Without spin–orbit coupling, the gap in r²SCAN+rVV10 of a compound of Pb, Bi or Po can be far wider than the real one, as it is in PbTe and Bi₂Te₃.", "With spin–orbit coupling a gap in r²SCAN+rVV10 is usually too narrow, unless the bands are inverted, so it needn't be nearer the real one than the gap without."], "caution": "Some of these results are doubtful; see the notes after them.", "values": {"formation_energy_eV_per_atom": -0.507, "energy_above_hull_meV_per_atom": 0, "cohesive_energy_eV_per_atom": 2.03, "band_gap_eV": 0.26, "gap_is_direct": false, "least_direct_gap_eV": 0.31, "density_g_per_cm3": 4.8, "volume_Å3_per_atom": 43.42, "magnetic_order": "none", "formation_energy_with_spin_orbit_eV_per_atom": -0.509, "band_gap_with_spin_orbit_eV": 0.06, "least_direct_gap_with_spin_orbit_eV": 0.06, "dimensions_of_bonding": 3, "is_polar": false, "nearest_neighbours_Å": {"In–Bi": 2.82, "Rb–Rb": 3.63, "Rb–Bi": 3.65, "Rb–In": 3.84}, "neighbours": {"Rb1": "5 Rb at 3.73 to 4.43 Å, 6 Bi at 3.97 to 4.49 Å and 2 In at 4.20 Å", "Rb2": "5 Rb (2 at 3.63, 2 at 4.14 and 1 at 4.16 Å), 6 Bi at 3.92 to 4.42 Å and 2 In at 4.25 Å", "Rb3": "4 Bi (1 at 3.65, 2 at 3.67 and 1 at 3.76 Å) and 8 Rb at 4.04 to 4.59 Å", "Rb4": "2 In at 3.84 Å, 7 Rb at 3.84 to 4.51 Å and 5 Bi (1 at 3.88, 2 at 4.07 and 2 at 4.11 Å)", "Rb5": "5 Bi at 3.73 to 4.33 Å, 7 Rb at 3.84 to 4.57 Å and 1 In at 4.40 Å", "Rb6": "4 Bi (2 at 3.68, 1 at 3.72 and 1 at 4.16 Å) and 8 Rb at 3.93 to 4.59 Å", "In": "3 Bi (1 at 2.82, 1 at 2.85 and 1 at 2.90 Å) and 6 Rb (2 at 3.84, 2 at 4.20 and 2 at 4.25 Å)", "Bi1, Bi2 and Bi3": "1 In at 2.82 to 2.90 Å and 10 Rb at 3.65 to 4.49 Å"}, "lowest_mixture_of_other_formulas": [{"formula": "Rb3InBi2", "space_group": "Ibam", "share_of_atoms": 0.6, "formation_energy_eV_per_atom": -0.482, "structure_is_from": "Alexandria"}, {"formula": "Rb3Bi", "space_group": "Fm-3m", "share_of_atoms": 0.4, "formation_energy_eV_per_atom": -0.48, "structure_is_from": "the Materials Project"}], "energy_above_that_mixture_meV_per_atom": -26}, "structure": {"cell": {"a": 10.939, "b": 6.349, "c": 12.734, "beta": 100.92}, "sites": [["Rb", "2e", 0.0351, 0.25, 0.0765], ["Rb", "2e", 0.0546, 0.25, 0.4569], ["Rb", "2e", 0.3672, 0.25, 0.9823], ["Rb", "2e", 0.3763, 0.25, 0.3273], ["Rb", "2e", 0.4143, 0.25, 0.6332], ["Rb", "2e", 0.7427, 0.25, 0.2147], ["In", "2e", 0.8235, 0.25, 0.7203], ["Bi", "2e", 0.0858, 0.25, 0.7763], ["Bi", "2e", 0.6692, 0.25, 0.8819], ["Bi", "2e", 0.7094, 0.25, 0.4999]], "relaxed_in": "r²SCAN+rVV10", "before_relaxation": {"source": "a guess, made by putting other elements into another crystal's structure, and relaxing or resizing it with learned potentials", "space_group": "P2_1/m", "cell": {"a": 11.12, "b": 6.415, "c": 12.815, "beta": 101.15}, "sites": [["Rb", "2e", 0.0299, 0.25, 0.0793], ["Rb", "2e", 0.0556, 0.25, 0.4527], ["Rb", "2e", 0.3638, 0.25, 0.9826], ["Rb", "2e", 0.3755, 0.25, 0.3243], ["Rb", "2e", 0.4169, 0.25, 0.6326], ["Rb", "2e", 0.7429, 0.25, 0.2141], ["In", "2e", 0.8216, 0.25, 0.722], ["Bi", "2e", 0.0818, 0.25, 0.7762], ["Bi", "2e", 0.6658, 0.25, 0.8817], ["Bi", "2e", 0.7098, 0.25, 0.5006]]}}, "notes_on_the_results": {"notes": ["With a gap as narrow as this crystal's, r²SCAN+rVV10 can put the wrong valley lowest, as it does in Ge.", "The relaxed crystal is itself among the listed phases, one built by analogy with a form of Rb₆AlSb₃.", "No moments survive from a start with parallel spins.", "The band gap is indirect, from the zone-boundary point k = (0.5, 0, 0) to Γ. At their nearest, the two edges' k-points lie 0.29 Å⁻¹ apart. The least direct gap lies at Γ. Here k is in the reciprocal axes of the conventional cell."], "on_the_method": {"known_error": "On compounds with a large volume per atom in our tests, it missed measured formation enthalpies by 0.06 eV per atom and volumes by 1.7% on average. Its competing phases and elements may have used any of our builds. Put on one zero, their energies agreed within 0.13 meV per atom in nine of ten, but about one magnetic run in fifty ended in another state."}}, "run_times": {"relaxation_and_ground_state": ["The learned potential PET-MAD, first guess at the structure, which DFT may not use (20 atoms): 12 s on 4 vCPUs (AMD EPYC).", "r²SCAN+rVV10 single point, 2 runs (20 atoms, spin-polarised): 14 s (18 k-points, light settings) and 17 s (12 k-points) on 16 vCPUs (Intel Xeon).", "r²SCAN+rVV10 single point, 2 runs (20 atoms, 18 k-points): 31 s (light settings) and 42 s on 4 vCPUs (Intel Xeon).", "r²SCAN+rVV10 relaxation, 2 runs (20 atoms): 25 s (24 k-points, 6 steps) and 28 s (50 k-points, 2 steps) on 16 vCPUs (Intel Xeon).", "r²SCAN+rVV10 single point with band energies, 2 runs (20 atoms, 32 k-points): 18 s (bands at 20 k-points) and 46 s (bands at 78 k-points) on 16 vCPUs (Intel Xeon).", "r²SCAN+rVV10+SOC single point with band energies, 2 runs (20 atoms, 18 k-points): 40 s (with a search for the band edges over many further k-points) and 41 s (bands at 10 k-points) on 16 vCPUs (Intel Xeon).", "Together these used 67 vCPU-minutes."]}}